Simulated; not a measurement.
{"formula": "Pu3Au4Zn2", "space_group": "C2/m", "property": "magnetic ground state among collinear orders", "method": {"name": "r²SCAN", "program": "dft", "known_error": "On compounds of Ce, Yb and the actinides in our tests, it told rightly whether a magnet has a net moment or is an antiferromagnet in 29 of 41, and gave moments to 30 of 43 that have no magnetic order."}, "notes": ["The moments are spins alone, and a site's is that within a sphere whose radius is about 0.4 of its atom's shortest bond.", "A label such as Pu1 counts that element's sites, in the structure's order.", "The values with spin–orbit coupling rest on a further run, with no atom moved and the spins started along c. All the others leave it out. A small change in an actinide's spin doesn't show that the coupling matters little.", "A partly filled 5f shell has several states in r²SCAN, and a calculation can end in one that is up to 0.1 eV per atom above the lowest, with another gap and another ranking of the magnetic orders. In our tests, r²SCAN's volumes for metals with moments on plutonium ran from 6% too small to 10% too large.", "The moments on plutonium are the spins alone, without the orbital moment, which opposes the spin and is usually as large or larger. The real moments on plutonium, and their order, may be quite different, and in many such metals they vanish. With five 5f electrons plutonium's real moment is about 1 μB at most, and with six it is zero, so a larger spin here doesn't mean a larger real moment.", "The fillings of the 5f orbitals in these states weren't compared, so some of the difference between them may not be a coupling of the spins.", "DFT can miss strong correlation in the 5f bands of plutonium, so the real states at the Fermi level may be quite different.", "r²SCAN can give a metal moments that are too large, or that the real one lacks, and can choose the wrong order."], "caution": "Some of these results are doubtful; see the notes after them.", "structure": {"cell": {"a": 10.703, "b": 4.614, "c": 8.792, "beta": 117}, "sites": [["Pu", "2a", 0, 0, 0], ["Pu", "4i", 0.3485, 0, 0.322], ["Au", "4i", 0.0767, 0, 0.3994], ["Au", "4i", 0.2849, 0, 0.933], ["Zn", "4i", 0.3572, 0, 0.6872]], "relaxed_in": "r²SCAN", "starting_structure": "a calculated one from the Open Quantum Materials Database"}, "values": {"magnetic_order": "antiferromagnetic", "kind_of_order_is_decided_in_this_method": true, "net_moment_μB_per_formula_unit": 0.0, "site_moments_μB": {"Pu1": [5.08, -5.08], "Pu2": [5.03, -5.03]}, "with_spin_orbit": {"sizes_of_spin_moments_μB": {"Pu": 4.8}}, "without_it_on_the_same_k_points": {"sizes_of_spin_moments_μB": {"Pu": 5.04}}, "list_of_orders": [{"order": "spins opposed in none of the Pu2–Pu2 pairs at 3.22 Å, all of the Pu1–Pu2 pairs at 3.56 Å and half at 4.45 Å", "energy_meV_per_magnetic_atom": -41}, {"order": "spins opposed in none of the Pu2–Pu2 pairs at 3.22 Å, none of the Pu1–Pu2 pairs at 3.56 Å and half at 4.45 Å", "energy_meV_per_magnetic_atom": -39}, {"order": "the ground state's order (spins opposed in all of the Pu2–Pu2 pairs at 3.22 Å, none of the Pu1–Pu2 pairs at 3.56 Å and half at 4.45 Å)", "energy_meV_per_magnetic_atom": -36}, {"order": "parallel spins", "energy_meV_per_magnetic_atom": 0}]}, "ground_state": {"method": "r²SCAN", "program": "dft", "energy_above_hull_meV_per_atom": 0}, "notes_on_the_results": {"notes": ["By their coarse meshes of k-points, the list's energies can be several meV off.", "Spins are opposed in all of the Pu2–Pu2 pairs at 3.33 Å and in none of the Pu1–Pu2 pairs at 3.51 Å. The spins form (110) layers 1.3 to 1.4 Å apart, three up and three down.", "This is the lowest state found from 13 collinear starts. The list's distances and energies, per Pu, are from rougher runs with fewer k-points, on the structure relaxed from parallel spins. With the two compared states relaxed and with the full k-points, this state lies 44 meV per Pu below parallel spins. The order that is lowest in the list ends 0.7 meV per Pu above this one. The list leaves out further states, from −27 up.", "In its magnetic order, a distortion strains the crystal by up to 0.3% and shifts atoms by up to 0.02 Å, which is averaged out in the structure that is given."]}}